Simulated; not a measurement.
{"formula": "La2YPt", "space_group": "Pnma", "property": "electric field gradients and quadrupole couplings", "method": {"name": "r²SCAN", "program": "dft", "known_error": "These runs use the DFT code's usual PAW data, as the ground state did."}, "notes": ["The gradients are for atoms at rest. Vzz is the tensor's principal value of largest size. A coupling is the size of eQVzz/h, for the isotope's tabulated quadrupole moment Q (Stone, IAEA, INDC(NDS)-0833, 2021).", "Spin–orbit coupling is left out, which can move the gradients at and beside Pt. In our tests it moved some heavy elements' by next to nothing, and Bi's in Bi₂Se₃ by over half.", "We haven't compared a gradient at Pt with measurement, so the known error doesn't cover it.", "The gradients are those of the magnetic state, whose order, uneven filling of the orbitals or slight distortion can give a site a gradient or an asymmetry that the structure's symmetry forbids. Where it makes a site's atoms differ, the largest is given. An NQR line leaves out the hyperfine field of that order, which would split it."], "caution": "Some of these results are doubtful; see the notes after them.", "structure": {"cell": {"a": 7.273, "b": 10.422, "c": 6.629}, "sites": [["La", "8d", 0.175, 0.0666, 0.1787], ["Y", "4c", 0.0386, 0.25, 0.66], ["Pt", "4c", 0.378, 0.25, 0.4462]], "relaxed_in": "r²SCAN", "starting_structure": "a calculated one from the Alexandria database"}, "values": {"sites": {"La": {"Vzz_1e21_V_per_m2": -6.54, "asymmetry": 0.54, "isotope": "139La", "quadrupole_coupling_size_MHz": 32.6, "highest_NQR_line_MHz": 6.77}, "Y": {"Vzz_1e21_V_per_m2": -7.9, "asymmetry": 0.06}, "Pt": {"Vzz_1e21_V_per_m2": 24.1, "asymmetry": 0.85, "Vzz_axis": "at 46° to its shortest bond (to Y)"}}}, "ground_state": {"method": "r²SCAN", "program": "dft", "energy_above_hull_meV_per_atom": null, "magnetic_order": "ferromagnetic", "kind_of_order_is_decided_in_this_method": false}, "notes_on_the_results": {"notes": ["By Löwdin's projections in the DFT code, Pt's d orbitals hold 8.94 electrons, and dxy + dx²−y² − (dxz + dyz)/2 − dz² is +0.02, with z along the axis of Vzz. These counts move charge from anions to cations, so they compare only between sites with like neighbours, and to about 0.03 electron. A positive imbalance makes Vzz more positive, but uneven p orbitals, which aren't counted, often outweigh it.", "The gradient at Pt is what is left of large parts that cancel.", "At La and Y, a coarser mesh of k-points may change the gradient by up to a quarter, or by 0.04 × 10²¹ V/m² where it is small.", "Where the asymmetry is near 1, Vzz's sign and axis say little.", "The remaining notes are on the crystal's structure and ground state.", "The magnetic order is undecided, since the lowest states are too close to rank with confidence. DFT often gives a metal weak moments that the real one lacks, so this one's may not be real.", "We don't give the energy above the hull, which is in doubt."]}, "run_times": {"this_property": ["r²SCAN single point with electric field gradients (16 atoms, 392 k-points, spin-polarised): 4.0 min on 16 vCPUs (Intel Xeon).", "r²SCAN single point with electric field gradients on a coarser k-mesh as a check (16 atoms, 200 k-points, spin-polarised): 2.7 min on 16 vCPUs (Intel Xeon).", "r²SCAN single point, 2 runs (16 atoms, 200 k-points, spin-polarised): 96 s to 2.8 min each on 16 vCPUs (AMD EPYC).", "Together these used 3.0 vCPU-hours."]}}